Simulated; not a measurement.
{"film": "Ni", "face": "Ni(111)", "precursor": "Ni(dmap)2", "co_reactants": ["H2"], "abbreviations": {"Hdmap": "1-dimethylamino-2-propanol, C5H13NO", "dmap": "1-dimethylamino-2-propoxide, C5H12NO"}, "about": "A calculated cycle of thermal atomic layer deposition (ALD), in growth on one face of the film itself, so it says nothing of nucleation on another material. Its values are calculated, and use a measurement only where they say so. The precursor and the process may never have been tried, and volatility wasn't calculated. * marks an adsorbed species, (g) a gas and (s) a solid. Formulas show which atoms are joined, and no multiple bonds.", "caveat": "In rev-vdW-DF2's tests of this slab with Cl, CO and an adatom, a finer k-mesh than the energies' moved an energy of adsorption by up to 0.01 eV (0.8%), a wider cell (where the site was the same) by 0.007 eV (0.4%), and more held layers by 0.01 eV (0.6%), where the percentages are of those energies' mean size. r²SCAN+rVV10 makes the clean slab a stronger magnet than rev-vdW-DF2 does (0.81 μB an atom against 0.65), and can stand apart on it: counted from CH₄ and H₂, it puts a C atom 0.48 eV higher, against at most 0.13 on the pure metals without spin.", "series": ["Thermal ALD on Ni(111) with H2, in which the metal's precursor changes", "Thermal ALD on Ni(111) from Ni(dmap)2, in which the co-reactant changes", "Thermal ALD from Ni(dmap)2 and H2, in which the film or its face changes"], "conditions": "Ni(dmap)2 at 10 Pa for 2 s, then H2 at 100 Pa for 10 s, each followed by 5 s in vacuum.", "method": {"slab": "The slab was cut from the crystal at rev-vdW-DF2's lattice (a = 3.497 Å), and is 6.1 Å thick, with its lowest 50% of atoms held. It's a magnet in rev-vdW-DF2, with up to 0.7 μB on an atom, and the learned potentials that proposed its structures take no spin.", "dft": "Plane-wave PAW DFT in our DFT code. Each adsorbed fragment and each step was calculated alone on a slab about 11 to 14 Å wide. Learned potentials proposed poses and paths, and rev-vdW-DF2 gave the structures and the adsorbates' harmonic vibrations. r²SCAN+rVV10, optB88-vdW and RPBE are single points on those. optB88-vdW is close kin to rev-vdW-DF2, so their agreement shows little. RPBE has no dispersion, and can leave a molecule unbound on those structures, which acts as a false barrier to its landing, so its kinetics means little for bulky precursors.", "network": "The steps were listed by rule: the loss of each ligand, the scissions of small fragments, chosen transfers of H and of ligands, and the ways to volatile products. A step outside that list may be faster. A metal complex or silane that any of our cycles doses is taken only in the pose in which it lands, even where a step makes it on the face. Some have a form that is lower by 0.2 to about 2 eV, so such a step can be far too slow. A larger ligand breaks down only by the one or two routes that a rough search with the learned potential PET-MAD found easiest, and takes H in one order. That choice matters: for one Ru precursor, adding other cycles' carbon fragments cut the growth 7 to 600 times, and the precursor's own deposition thousands of times.", "rates": "Harmonic transition-state theory, on the adsorbates' own modes less a saddle's lowest, with those under 50 cm⁻¹ raised to that, and ideal gases with their full entropy. There's no tunnelling, and equivalent paths count once. Diffusion and a molecule's landing in its adsorbed state are assumed to have no barrier. An atom joins or leaves a solid, with no barrier, as a bare adatom. On a flat face a lone one usually lies well above the solid, so the last ligand may leave more easily at a real step or island. A metal atom can also do so with one of the face's O, as at a kink, and in a further run with one halogen. Either can give etching, which may or may not be real. Where DFT's layers of a compound film's own elements, or of Al or Zn, gather into islands, atoms also pass straight between those and the solids, which can speed etching as well as growth, though a step's values are a lone adatom's. Other atoms first have to leave theirs.", "simulation": "Our own mean-field rate equations, with 15 sites a nm² and nothing fitted to measurements, ran from the clean face for up to 100 cycles. Residues can go on building up for thousands, so even a growth that isn't marked as still changing may later fall, or stop. By-products never return, one with a metal, Si or B but no C or H leaves no faster than its vapour pressure in that functional allows (where it isn't also a reactant, and the calculated solids and 100 Pa of O2 can make it up; RPBE's is often many powers of ten above the others', and can give false etching), and the face keeps its structure. In a cycle, residues stay on top and block the face, and a solid that their chemical potentials favour is only noted. The precursor was also run by itself, on the steps that all its cycles on this face share, and once more with its metal's carbides, nitrides, oxides and phosphides free to grow and one atomic layer of the film within reach. Any carbon of its own can also become graphite, with no barrier, in a third such run, and in no other. In those three its own O, and its N except on a nitride, are crowded as its other fragments are. No other solid has a surface of its own, so the model can miss the growth of an oxide that ends a real window. The cycles ended sooner only where they repeated exactly, or were very slow to integrate. Any others are marked as still changing if their deposit varied by over 5% plus 0.005 atoms a nm² in the last 30, unless they swing. A swing's mean can depend on the time steps. Bare foreign adatoms that are under 1e-20 a site name no solid, unless the face also holds islands of them, or bare carbon chains.", "crowding": "A fragment's binding weakens as in DFT's layers of it, or of one with the same two or more atoms other than H, and steeply beyond the densest, which a small cell can make too sharp for a large ligand. Any other, and NH3, is raised by the layer's spreading pressure times its van der Waals footprint, and if it's volatile by at most its binding. Any attraction in DFT's layers is left out, unless single atoms gather into islands. A gas with a calculated vapour pressure counts as volatile above 1e-4 Pa, a sharp switch that can itself start or stop the growth. Only this cycle's own layers lend their curves, so another cycle on this face may crowd the same fragment differently. A molecule that may lie on top of the layer takes almost no room, so one that evaporates slowly can pile up past a layer. A metal complex's saddle is raised as its reactants are, and any other by the mean of its two sides. There are no hydrogen bonds between unlike species, so NH3 and H2O are hindered too much. In 5678 of our rev-vdW-DF2 calculations of a fragment or a saddle in a layer of another, made after this rule was chosen, the mean rise was 0.52 eV, and 0.80 eV by this rule, whose mean error was 0.50 eV (77% of the rises' mean size). 40% of those layers were of O, CO, Cl or F, and 75% on pure metals. A full layer can jam, since a step's products need their whole size in it, which can give a false lack of growth. Growth can be very sensitive to those sizes: making one residue 7% smaller cut one cycle's a hundredfold, and giving fragments that differ only in H their own sizes, in place of one, moved some onsets by over 200 K, in several functionals alike. The model also assumes that H crowds only H, that bare metal atoms crowd only each other, that a co-reactant's own O, N, halogen, Si, B, Al or Zn species crowd only each other (but for O beside a halide or oxide precursor), and that all the rest crowd each other. In DFT's layers those groups do crowd each other. The assumption stands in for a real layer's defects and for reactions on top of it, so the groups' amounts can add up to more than a real face holds. One further run has a single group. Where a layer was calculated in two cells, and its lone fragment binds more strongly in the wider one than in the narrower, that gain is left out, as is any smaller repulsion."}, "checks_against_measurements": ["This model missed our pass mark against published processes (70% of each outcome right, and temperatures within 50 K, better than guessing their median and 75% in order). So did an earlier version, whose cases guided its changes. It ran at its own doses, on flat faces, and is fitted to no case, but wasn't built blind to any. Growth counted, self-limited or not, at any temperature that the paper tried, unless one foreign solid stayed favoured. The figures are rev-vdW-DF2's. Its new cases are too few for a pass. Of 6 processes that grew the metal, it grew it in 3, but all of those are just old cases with one more dose. In 6 that grew an oxide or a nitride, it grew no metal, but nothing else either. For 7 precursors, its temperatures of decomposition were a mean 219 K from the published ones (42% of the absolute temperature; +162 K with its sign), or 120 K (23%; +40 K) if their carbon can become graphite, against 85 K for guessing their median. Many of the published ones are only upper bounds, and one is disputed. On the old cases, which are no test of the changes, it grew the metal in 19 of the 24 that did (RPBE in 4, and rev-vdW-DF2 in 2 if every adsorbate crowds every other), and wrongly in 3 of the 11 that didn't. It was off by 78 K (16%; +58 K) in 18 lowest reported temperatures of growth, against 47 K for guessing, and by 267 K (50%; +255 K) in 8 of decomposition, or 126 K (24%; +37 K) with graphite, against 86 K. Temperatures outside 50 to 650 °C count as those ends, and without graphite 9 of the 15 precursors didn't decompose below 650 °C. Most of the processes that grew the metal burn the ligands of Ru, Rh or Ir, and none confirms the model's growth from a chloride, or of a silicide or an aluminide.", "The model also missed our pass mark on published processes for Co, Cu, Ni, Pt, W and four nitrides, with no silicide or aluminide among them. They were listed beforehand, but the model was then changed after runs on closely related cycles, and a few weren't calculated. In rev-vdW-DF2 it grew the metal in 13 of 15 that did (7 if every adsorbate crowds every other, and 4 in RPBE), though two of those were only a Cu precursor's own decomposition. The count stayed at 13 until more of nitrogen's steps were added, which made it 14, but that came after these results had been seen, so the gain is no test. It grew the metal in just 2 of 12 more that had been set aside as poorer tests. It grew a conducting nitride in 2 of 10 that did, and only from 450 °C. Of 28 that gave an oxide, another nitride or nothing, it wrongly grew the conductor in 11 (4 with that crowding), and nothing in 14. With O₂ or O₃ as the only co-reactant, all 12 processes of Co, Cu, Ni and W really gave oxides, but it gave the metal in 7. It was off by a mean 122 K (23% of the absolute temperature; +89 K with its sign) in 11 lowest reported temperatures of growth, most of all on the nitrides, against 79 K for guessing their median. In 11 temperatures of decomposition, many only bounds and none on Cu or Ni, it was off by 264 K (51%; +264 K), or 135 K (26%; +84 K) with graphite, against 66 K. Those figures count as 650 °C the 2 that didn't grow below that, and the 7 that didn't decompose (1 with graphite).", "Against the tabulated enthalpies of 26 whole reactions of 12 precursors (halides, carbonyls and RuO₄), for each molecule of precursor, the mean absolute error was 1.57 eV (47% of the mean size) in rev-vdW-DF2, 1.59 (47%) in r²SCAN+rVV10, 1.94 (57%) in optB88-vdW and 1.76 (52%) in RPBE. Every one was too far uphill in every method, so the methods' spread doesn't show this error. VASP repeated three of them in all but RPBE, and was a further 0.05 to 0.36 eV uphill (2% to 13% of the error). In rev-vdW-DF2, 93 differences between them of over 0.3 eV (5.1 on average) were 15% off, and 95% had the right sign. So rev-vdW-DF2 missed our pass mark (0.5 eV and 15%). For 3 that burn two precursors' ligands, the mean absolute error was 5.53 eV (8.9% of the mean size) in rev-vdW-DF2, 4.46 (7.1%) in r²SCAN+rVV10, 5.67 (9.1%) in optB88-vdW and 4.88 (7.8%) in RPBE. So rev-vdW-DF2 missed our pass mark (the same).", "Against 15 barriers of small molecules on Ru, Rh, Ir and NiAl, derived from measurements (three are those of functionals that match molecular beams, one of them RPBE), the mean absolute error was 0.41 eV (46% of the mean size) in rev-vdW-DF2, 0.50 (55%) in r²SCAN+rVV10, 0.35 (39%) in optB88-vdW and 0.16 (18%) in RPBE. On average rev-vdW-DF2 put the 7 from the gas 0.56 eV (77%) too low, the 5 splittings on the surface 0.29 eV (31%) too low and the 3 recombinations 0.28 eV (22%) too high. In rev-vdW-DF2, 29 differences between them of over 0.2 eV (0.87 on average) were 58% off, and 86% had the right sign. So rev-vdW-DF2 missed our pass mark (0.2 eV and 25%, with differences under 50% off and 85% right in sign). RPBE met it. Trends between faces are barely tested. No measured case had a halogen, a precursor or a large ligand, or was on Mo or a silicide.", "Against 9 binding energies of H, O and small molecules on Ru, Rh and Ir, derived from measurements, the mean absolute error was 0.33 eV (29% of the mean size) in rev-vdW-DF2, 0.49 (43%) in r²SCAN+rVV10, 0.33 (29%) in optB88-vdW and 0.29 (25%) in RPBE. In rev-vdW-DF2, all of them were too strong. RPBE's error is mostly that of NH₃ and two alkanes, which it binds too weakly or not at all. In rev-vdW-DF2, 7 differences between them of over 0.2 eV (0.61 on average) were 25% off, and 100% had the right sign. So rev-vdW-DF2 missed our pass mark (0.2 eV and 25%, with differences under 50% off and 85% right in sign). Trends between faces are barely tested. No measured case had a halogen, a precursor or a large ligand, or was on Mo or a compound."], "this_network": {"fragments": 75, "steps": {"with a saddle": 118, "with no saddle on their lowest proposed path": 2}, "layers": 17}, "how_steps_are_given": "Each functional's list is the reaction energy and the barrier (electronic, in eV), and log10 of the rate constant per second at 200, 300 and 400 °C. All are for the bare face, and count from reactants that lie apart, so crowding changes them. A rate is the constant times each reactant's coverage, and a landing's is for one site at its dose's pressure. The bonds and the prefactor are rev-vdW-DF2's, and the prefactor goes with the electronic barrier at 300 °C. The lists of fastest steps rank only scissions, chosen transfers and desorption, and not additions or most other reverse steps, which may be faster.", "cycle": {"simulation": "rev-vdW-DF2's at 275 °C", "outcome": "self-limited growth", "its last cycle's balance for each Ni atom, to two figures, without traces but with side reactions, which an endless supply of gas can make huge": "Ni(dmap)2(g) → Ni(s) + 1.8 CH3N(CH3)CH2C(CH3)O(g) + 0.12 C2H4(g) + 0.18 HCN(g) + 0.77 H2(g) + 0.4 CH4(g) + 0.078 H2O(g)", "route": "One closed route along that cycle's net flows, for one unit of Ni. Others run beside it, so its net reaction needn't be the balance. On balance this route takes up no H2.", "net": {"reaction": "Ni(dmap)2(g) → Ni(s) + 2 CH3N(CH3)CH2C(CH3)O(g) + H2(g)", "electronic energy, and free energy at 200, 300 and 400 °C with each gas at 1 bar, in eV": {"rev-vdW-DF2": [1.03, -1.21, -1.61, -2.01], "r²SCAN+rVV10": [1.39, -0.84, -1.24, -1.64], "optB88-vdW": [1.13, -1.11, -1.51, -1.9], "RPBE": [0.17, -2.07, -2.47, -2.86]}, "agreement": "The functionals agree on the sign at 300 °C, where they differ by up to 1.23 eV, or 72% of its mean size.", "by_other_methods": {"about": "Enthalpy at 298 K, partly from measurement. The gases and the solid's free atoms are in each method, in Gaussians, with rev-vdW-DF2's vibrations. The atoms condense by their elements' measured enthalpies of sublimation (CRC Handbook, 2000), and a compound forms from its elements in rev-vdW-DF2. It has no spin–orbit coupling, whose lowering of a heavy atom would put deposition further downhill. No rate or simulation uses it. Against the tabulated enthalpies of 12 reductions of gaseous halides and oxides by H₂, the mean absolute error was 0.46 eV (20% of the mean size) in ωB97M-V, 0.55 (23%) in ωB97M(2) and 0.35 (15%) in CCSD(T). So ωB97M-V missed our pass mark (0.5 eV and 15%). On the 26 reactions by which the slabs' methods were checked, the mean absolute error was 0.72 eV (21% of the mean size) in ωB97M-V, 0.85 (25%) in ωB97M(2) and 0.32 (9.4%) in CCSD(T). On the 3 that burn ligands, the mean absolute error was 1.68 eV (2.7% of the mean size) in ωB97M-V, 1.68 (2.7%) in ωB97M(2) and 0.32 (2.1%) in CCSD(T) (on the 1 that gave a value). No scored case had Rh or Ir. The double hybrid ωB97M(2) can break down on Ni and Co complexes: it gives 4.0 eV for Ni(CO)4 → Ni + 4 CO, over twice CCSD(T)'s 1.9. No scored case had Co.", "enthalpy_at_25_°C_eV": {"CCSD(T)": 1.46, "ωB97M-V": 0.66, "ωB97M(2)": 1.64}}}, "doses": [{"dose": "Ni(dmap)2", "sum": "Ni(dmap)2(g) → Ni(s) + 2 CH3N(CH3)CH2C(CH3)O(g) + H2(g)", "steps": [{"step": "Ni(dmap)2(g) → Ni(dmap)2*", "rev-vdW-DF2": [-2.28, 0.0, 3.7, 3.7, 3.6], "r²SCAN+rVV10": [-2.98, 0.0, 3.7, 3.7, 3.6], "optB88-vdW": [-2.53, 0.0, 3.7, 3.7, 3.6], "RPBE": [0.22, 0.22, -3.9, -3.4, -3.0]}, {"step": "Ni(dmap)2* → Ni(CH3N(CH3)CH2C(CH3)O)(dmap)* + H*", "rev-vdW-DF2": [-0.42, 0.79, 7.4, 8.6, 9.5], "r²SCAN+rVV10": [-0.34, 1.04, 4.7, 6.4, 7.7], "optB88-vdW": [-0.31, 0.86, 6.6, 8.0, 9.0], "RPBE": [0.09, 0.63, 9.1, 10.0, 10.7], "bonds_at_the_saddle": "C–H 1.68 Å", "log10_prefactor": 15.6}, {"step": "Ni(CH3N(CH3)CH2C(CH3)O)(dmap)* → Ni(dmap)* + CH3N(CH3)CH2C(CH3)O*", "note": "Its lowest proposed path had no saddle. Any further barrier is the height of a pose on that path over the lowest one.", "rev-vdW-DF2": [0.13, 0.61, 7.5, 8.7, 9.6], "r²SCAN+rVV10": [0.05, 0.53, 8.3, 9.4, 10.2], "optB88-vdW": [0.16, 0.57, 7.9, 9.0, 9.9], "RPBE": [-0.26, 0.49, 8.8, 9.8, 10.5], "log10_prefactor": 14.1}, {"step": "Ni(dmap)* → Ni* + dmap*", "note": "Its lowest proposed path had no saddle. Any further barrier is the height of a pose on that path over the lowest one.", "rev-vdW-DF2": [0.31, 6.1, 7.0, 7.7], "r²SCAN+rVV10": [0.21, 0.36, 8.0, 8.6, 9.0], "optB88-vdW": [0.31, 0.56, 5.9, 6.9, 7.6], "RPBE": [0.78, 1.17, -0.6, 1.5, 3.0], "log10_prefactor": 11.8}, {"step": "dmap* → CH3N(CH3)CH2C(CH3)O* + H*", "rev-vdW-DF2": [0.16, 0.87, 5.5, 6.9, 7.9], "r²SCAN+rVV10": [0.29, 1.0, 4.2, 5.8, 7.0], "optB88-vdW": [0.25, 0.97, 4.5, 6.1, 7.2], "RPBE": [0.39, 1.01, 4.1, 5.7, 6.8], "bonds_at_the_saddle": "C–H 1.50 Å", "log10_prefactor": 14.6}, {"step": "CH3N(CH3)CH2C(CH3)O* → CH3N(CH3)CH2C(CH3)O(g)", "times": "2", "rev-vdW-DF2": [1.6, 1.6, 3.7, 6.5, 8.5], "r²SCAN+rVV10": [2.11, 2.11, -1.7, 2.1, 4.8], "optB88-vdW": [1.68, 1.68, 2.9, 5.9, 7.9], "RPBE": [-0.38, 0.0, 13.0, 13.1, 13.1], "log10_prefactor": 20.6}, {"step": "2 H* → H2*, with no saddle by assumption", "note": "Many starts of H2* fell apart as they relaxed on the learned potential PET-MAD, so the simulation lets it split and rejoin with no saddle, beside any path that has one. DFT didn't test that.", "reaction_energy_eV": {"rev-vdW-DF2": 0.82, "r²SCAN+rVV10": 0.85, "optB88-vdW": 0.79, "RPBE": 0.76}}, {"step": "H2* → H2(g)", "rev-vdW-DF2": [0.26, 0.26, 11.8, 12.2, 12.4], "r²SCAN+rVV10": [0.35, 0.35, 10.9, 11.4, 11.7], "optB88-vdW": [0.2, 0.2, 12.5, 12.7, 12.9], "RPBE": [0.0, 0.0, 13.0, 13.1, 13.1], "log10_prefactor": 14.4}, {"step": "Ni* → Ni(s)", "reaction_energy_eV": {"rev-vdW-DF2": -1.17, "r²SCAN+rVV10": -1.26, "optB88-vdW": -1.11, "RPBE": -1.05}}]}]}, "competing_reactions": {"fastest_steps_of_each_reactant_and_ligand": {"Ni(dmap)2*": [{"step": "Ni(dmap)2* → Ni(CH3N(CH3)CH2C(CH3)O)(dmap)* + H*", "values": "as above"}, {"step": "Ni(dmap)2* → Ni(CH3N(CH2)CH2CH(CH3)O)(dmap)* + H*", "rev-vdW-DF2": [-0.37, 0.81, 5.6, 6.8, 7.7], "r²SCAN+rVV10": [-0.42, 0.89, 4.8, 6.2, 7.2], "optB88-vdW": [-0.21, 0.92, 4.5, 5.9, 6.9], "RPBE": [0.2, 1.14, 2.1, 4.0, 5.3], "bonds_at_the_saddle": "C–H 1.53 Å", "log10_prefactor": 14.0}, {"step": "Ni(dmap)2* + H* → Ni(dmap)* + Hdmap*", "note": "Its top is the highest of several saddles.", "rev-vdW-DF2": [0.39, 0.95, 4.1, 5.8, 7.0], "r²SCAN+rVV10": [0.66, 1.14, 2.0, 4.1, 5.5], "optB88-vdW": [0.41, 0.99, 3.7, 5.4, 6.7], "RPBE": [-0.14, 1.03, 3.2, 5.0, 6.3], "bonds_at_the_saddle": "Ni–O 1.96 Å, O–H 1.44 Å", "log10_prefactor": 14.1}, {"step": "Ni(dmap)2* → Ni(dmap)2(g)", "rev-vdW-DF2": [2.28, 2.28, -6.0, -1.9, 1.1], "r²SCAN+rVV10": [2.98, 2.98, -13.4, -7.9, -4.1], "optB88-vdW": [2.53, 2.53, -8.7, -4.0, -0.8], "RPBE": [-0.22, 0.0, 13.0, 13.1, 13.1], "log10_prefactor": 18.2}], "H2*": [{"step": "H2* → 2 H*", "rev-vdW-DF2": [-0.82, 0.07, 13.0, 13.1, 13.1], "r²SCAN+rVV10": [-0.85, 0.07, 13.0, 13.1, 13.1], "optB88-vdW": [-0.79, 0.1, 12.8, 12.9, 12.9], "RPBE": [-0.76, 0.09, 12.9, 13.0, 13.0], "bonds_at_the_saddle": "H–H 1.13 Å", "log10_prefactor": 13.7}, {"step": "H2* → H2(g)", "values": "as above"}], "dmap*": [{"step": "dmap* → CH3N(CH3)CH2C(CH3)O* + H*", "values": "as above"}, {"step": "dmap* → CH3N(CH2)CH2CH(CH3)O* + H*", "rev-vdW-DF2": [0.04, 0.88, 5.1, 6.4, 7.4], "r²SCAN+rVV10": [0.11, 0.9, 4.9, 6.3, 7.3], "optB88-vdW": [0.13, 0.99, 3.9, 5.5, 6.6], "RPBE": [0.28, 1.08, 2.9, 4.6, 5.9], "bonds_at_the_saddle": "C–H 1.53 Å", "log10_prefactor": 14.2}]}, "the_precursor_alone": {"about": "One dose and purge of the precursor on the clean face at 400 °C, in rev-vdW-DF2's simulation.", "gases_given_off_less_taken_up_per_nm2": {"CH3N(CH3)CH2C(CH3)O(g)": 92, "H2(g)": 63, "Ni(dmap)2(g)": -48, "HCN(g)": 3.1, "CO(g)": 2.8, "CO2(g)": 0.14, "C2H2(g)": 0.03}, "left_on_each_nm2": {"C2*": 4.7, "C*": 0.093}, "one_of_its_routes": "Ni(dmap)2(g) → Ni(s) + 2 CH3N(CH3)CH2C(CH3)O(g) + H2(g)", "steps": [{"step": "Ni(dmap)2(g) → Ni(dmap)2*", "values": "as above"}, {"step": "Ni(dmap)2* → Ni(CH3N(CH3)CH2C(CH3)O)(dmap)* + H*", "values": "as above"}, {"step": "Ni(CH3N(CH3)CH2C(CH3)O)(dmap)* → Ni(dmap)* + CH3N(CH3)CH2C(CH3)O*", "values": "as above"}, {"step": "Ni(dmap)* → Ni(CH3N(CH3)CH2C(CH3)O)* + H*", "rev-vdW-DF2": [0.11, 0.9, 5.8, 7.2, 8.2], "r²SCAN+rVV10": [0.34, 1.04, 4.4, 6.0, 7.2], "optB88-vdW": [0.17, 0.95, 5.3, 6.8, 7.8], "RPBE": [0.05, 0.99, 4.9, 6.4, 7.5], "bonds_at_the_saddle": "C–H 1.62 Å", "log10_prefactor": 15.1}, {"step": "Ni(CH3N(CH3)CH2C(CH3)O)* → Ni* + CH3N(CH3)CH2C(CH3)O*", "rev-vdW-DF2": [0.37, 0.68, 3.7, 4.9, 5.8], "r²SCAN+rVV10": [0.16, 0.35, 7.2, 7.8, 8.2], "optB88-vdW": [0.4, 0.71, 3.4, 4.7, 5.6], "RPBE": [1.12, 1.53, -5.4, -2.6, -0.6], "bonds_at_the_saddle": "Ni–O 2.56 Å", "log10_prefactor": 10.9}, {"step": "CH3N(CH3)CH2C(CH3)O* → CH3N(CH3)CH2C(CH3)O(g)", "times": "2", "values": "as above"}, {"step": "2 H* → H2*, with no saddle by assumption", "values": "as above"}, {"step": "H2* → H2(g)", "values": "as above"}, {"step": "Ni* → Ni(s)", "values": "as above"}]}, "by_thermodynamics": {"about": "Each reactant's most favourable overall reaction by itself or with the film, whatever its rate, among the calculated solids and this network's gases, by rev-vdW-DF2's free energy at 300 °C.", "Ni(dmap)2": {"reaction": "Ni(dmap)2(g) → Ni(s) + 3 C(s) + CO2(g) + N2(g) + 6 CH4(g)", "electronic energy, and free energy at 200, 300 and 400 °C with each gas at 1 bar, in eV": {"rev-vdW-DF2": [-3.19, -8.85, -9.89, -10.92], "r²SCAN+rVV10": [-3.03, -8.68, -9.73, -10.75], "optB88-vdW": [-3.25, -8.9, -9.94, -10.97], "RPBE": [-5.11, -10.76, -11.8, -12.83]}, "agreement": "The functionals agree on the sign at 300 °C, where they differ by up to 2.07 eV, or 20% of its mean size."}, "H2": "none"}, "decomposition_in_the_gas": {"method": "Single points in Gaussian bases in our DFT code, on PBE0-D3(BJ) structures, for the single steps that a search with the learned potential OrbMol-v2 found likeliest. Saddles have transition-state theory's rates, and bonds that break without one a ceiling, from rejoining at every collision. The rates are for 10 Pa of the vapour in 100 Pa of N2, and are forward ones alone, so less is lost where the products rejoin. Surfaces, chains and routes of several steps aren't counted, and can be far faster. Against 5 measured rates of silanes' and aluminium alkyls' eliminations at high pressure, the rates were off by a mean factor of 18.1 in ωB97M-V, 19.8 in PBE0-D3(BJ) and 86.0 in r²SCAN-D4. As free-energy barriers, in ωB97M-V, 8 differences between them of over 0.2 eV (0.68 on average) were 29% off, and 100% had the right sign. So ωB97M-V missed our pass mark (tenfold, with differences under 50% off and 85% right in sign). No transition metal's rate was checked, nor the slowing at low pressure. These rates aren't in the simulation.", "Ni(dmap)2": {"fastest_at_400_°C": "Ni(dmap)2 → NiH(dmap) + CH3N(CH3)CH2C(CH3)O", "doubts": ["Some of these results are doubtful; see the notes after them."], "log10 of the calculated channels' forward rate per second at 200, 300 and 400 °C": {"ωB97M-V": [-4.7, -1.4, 0.9], "PBE0-D3(BJ)": [-3.3, -0.3, 1.9], "r²SCAN-D4": [-3.3, 0.2, 2.5], "ωB97M(2)": [-8.7, -3.2, 0.1], "CCSD(T)": [-6.8, -1.6, 0.8]}, "notes_on_the_results": {"doubts": ["The total lacks Ni(dmap)2 → Ni(dmap)(CH3) + CH3N(CH3)CH2CHO, which has no rate but may be faster.", "The fastest channel, Ni(dmap)2 → NiH(dmap) + CH3N(CH3)CH2C(CH3)O, needs a change of spin, so its real rate may be lower by many powers of ten.", "ωB97M-V's energy of Ni(dmap)2 → NiH(dmap) + CH3N(CH3)CH2C(CH3)O is 44 kJ/mol below CCSD(T)'s 293 (both electronic), so the main value is unsure.", "The energy of Ni(dmap)2 → NiH(dmap) + CH3N(CH3)CH2C(CH3)O by ωB97M(2) lies 49 kJ/mol outside the other functionals' 243 to 262 (all electronic). Either side may be wrong."]}}, "H2": {"fastest_at_400_°C": "H2 → 2 H", "log10 of a ceiling on the calculated channels' forward rate per second at 200, 300 and 400 °C": {"ωB97M-V": [-39.8, -31.6, -25.8], "PBE0-D3(BJ)": [-38.0, -30.1, -24.5], "r²SCAN-D4": [-39.4, -31.3, -25.6], "ωB97M(2)": [-39.8, -31.6, -25.8], "CCSD(T)": [-40.2, -31.9, -26.1]}}}}, "simulated_growth": {"about": "Simulated every 25 °C. Growth is the metal's atoms a nm² in the last cycle, and counts from 0.15. It's unlimited, as in chemical vapour deposition, if it's over 30 or if a dose of the precursor by itself still deposits over a quarter as much after 200 to 1,900 s of it, on the shared steps, which lack any traps or routes that this cycle's add. That deposit may then still be changing, by tenfold or more. What one reactant deposits otherwise is named at about that share, and etching is a net loss of the metal. Such rates assume an endless supply of gas. Self-limited growth needn't be saturated, since the cycle may clear the residues that stop a reactant by itself. A window is where growth is self-limited, the metal's share of the deposit is within 9 at.% of the film's, the precursor doesn't go on depositing with its residues, and no foreign solid is named. One is named only if it's favoured at the end of every dose (in unlimited growth, of the precursor's), among the elements and the incomplete set of compounds, nearly all binary, that were calculated. The face also has to hold over one atom a nm² of each of its foreign elements, even if only in whole ligands, so a solid may be favoured within a window too. Of several, the one that gains most for each of its atoms is named, though another may be more stable. All four functionals put every checked deposition from a halide, a carbonyl or RuO4 too far uphill, by about half of its enthalpy's mean size, so a lack of growth, or etching, may be false even where they agree.", "doubt": "With no Hubbard U, rev-vdW-DF2 forms NiO from its elements with a static energy of -1.50 eV, 40% less in size than r²SCAN+rVV10's -2.51, so it may miss an oxide. The precursor's carbon has no sink in the model's main runs, so any that stays shuts the face, and limits the growth by assumption. A lack of deposition by the precursor alone, or a window's upper end, is therefore no sign that it's stable. In the other limit, if its carbon can also become graphite with no barrier, which may be too easy, the precursor alone first goes on depositing at 150 °C in rev-vdW-DF2. Only bare C atoms and chains become graphite, so any other fragments can jam the face, and delay that by over 100 K.", "rev-vdW-DF2": {"outcomes": {"50 °C": "no growth of Ni, with solid C favoured", "75 °C": "self-limited growth, with solid C favoured", "100 °C": "no growth of Ni, with solid C favoured", "125 to 175 °C": "self-limited growth, with solid C favoured", "200 to 325 °C": "self-limited growth", "350 to 550 °C": "unlimited growth, with solid C favoured", "575 to 650 °C": "unlimited growth, with solid C favoured; the precursor by itself deposits more if its residues can form Ni3C (which is unstable to its elements at 300 °C, and so stands for an impure film)"}, "°C": [100, 150, 200, 250, 300, 350, 400], "Ni in a cycle": [0.05, 6.5, 9.1, 11, 15, 32, 48], "Ni from the precursor alone, with no sink for its carbon": [0, 0, 0, 0.0098, 0.024, 0.048, 0.12], "the same if its residues can form solids": [0, 0, 0.37, 0.51, 0.67, 0.75, 0.88], "Ni from the precursor alone, if its residues can form solids, and its carbon graphite, with no barrier": [0, 0.19, 0.34, 0.46, 0.6, 0.7, 0.84], "still_changing_in_the_last_cycle": "75 to 125 °C", "earlier_cycles_that_did_grow_where_the_last_doesn't,_if_ten_or_more": {"100 °C": 51}, "C left in broken ligands by its first dose": [11, 11, 11, 9.6, 7.8, 8.6, 9.5], "at_50_°C_where_the_cycles_give_no_growth": {"left_on_each_nm2": {"H*": 6.4, "CH3N(C)CH2CH(CH3)O*": 2.0, "CH3N(C)CH2CCH*": 0.3, "O*": 0.12}, "most_limiting_step": "None was confirmed. Making H* + O* → OH* ten times faster both ways raises the growth a few cycles later from 0.037 to 0.11, the most of 10 tried that pile up no residue, but that gain fades. Over the last 20 of 200 more cycles the mean growth is 0.036 with that haste, and 0.037 without. No other step was followed so long."}}, "r²SCAN+rVV10": {"outcomes": {"50 to 75 °C": "no growth of Ni, with solid NiO favoured", "100 °C": "no growth of Ni, with solid C favoured", "125 °C": "no growth of Ni", "150 to 175 °C": "self-limited growth, with solid C favoured", "200 to 650 °C": "self-limited growth"}, "°C": [100, 150, 200, 250, 300, 350, 400], "Ni in a cycle": [0, 0.44, 1.6, 1.3, 1.3, 1.6, 2.1], "Ni from the precursor alone, with no sink for its carbon": [0, 0, 0, 0, 0, 0, 0], "Ni from the precursor alone, if its residues can form solids, and its carbon graphite, with no barrier": [0.021, 0.028, 1.9, 11, 120, 1100, 7400], "C left in broken ligands by its first dose": [11, 12, 11, 9.3, 9.0, 9.1, 9.5], "at_125_°C_where_the_cycles_give_no_growth": {"left_on_each_nm2": {"CH3N(C)CH2CCH*": 3.1, "H*": 0.72, "C2H2*": 0.2, "CN*": 0.13}, "most_limiting_step": "dmap* → CH3N(CH3)CH2C(CH3)O* + H*, in the dose and purge of Ni(dmap)2. Its barrier on the bare face is 1.00 eV. Made ten times faster both ways, it raises the growth a few cycles later from 0.064 to 0.17, the most of 36 tried that pile up no residue. Over the last 20 of 200 more cycles the mean growth is 0.17 with that haste, and 0.064 without."}}, "optB88-vdW": {"outcomes": {"50 °C": "no growth of Ni", "75 °C": "no growth of Ni, with solid C favoured", "100 to 200 °C": "self-limited growth, with solid C favoured", "225 to 325 °C": "self-limited growth", "350 to 650 °C": "unlimited growth, with solid C favoured"}, "°C": [100, 150, 200, 250, 300, 350, 400], "Ni in a cycle": [0.23, 6.0, 16, 14, 18, 44, 64], "Ni from the precursor alone, with no sink for its carbon": [0.024, 0, 0.021, 0.27, 0.66, 3.6, 12], "the same if its residues can form solids": [0.024, 0, 0.84, 2.0, 3.5, 4.1, 4.4], "Ni from the precursor alone, if its residues can form solids, and its carbon graphite, with no barrier": [0.024, 0.25, 0.8, 1.8, 2.9, 3.6, 4.0], "still_changing_in_the_last_cycle": "100 to 125 °C", "C left in broken ligands by its first dose": [11, 11, 11, 10, 7.4, 8.9, 9.4], "at_75_°C_where_the_cycles_give_no_growth": {"left_on_each_nm2": {"CH3N(C)CH2CH(CH3)O*": 2.1, "CH3N(C)CH2CCH*": 0.2, "H*": 0.094}, "most_limiting_step": "Ni(dmap)2* → Ni(CH3N(CH3)CH2C(CH3)O)(dmap)* + H*, in the dose and purge of Ni(dmap)2. Its barrier on the bare face is 0.86 eV. Made ten times faster both ways, it raises the growth a few cycles later from 0.046 to 0.31, the most of 11 tried that pile up no residue. Over the last 20 of 200 more cycles the mean growth is 0.24 with that haste, and 0.046 without."}}, "RPBE": {"outcomes": {"50 to 650 °C": "no growth of Ni"}, "°C": [100, 150, 200, 250, 300, 350, 400], "Ni in a cycle": [0, 0, 0, 0, 0, 0, 0], "Ni from the precursor alone, with no sink for its carbon": [0, 0, 0, 0, 0, 0, 0], "Ni from the precursor alone, if its residues can form solids, and its carbon graphite, with no barrier": [0, 0, 0, 0, 0, 0, 0], "C left in broken ligands by its first dose": [0, 0, 0, 0, 0, 0, 0], "at_400_°C_where_the_cycles_give_no_growth": {"left_on_each_nm2": {}, "most_limiting_step": "Ni(dmap)2* → Ni(CH3N(CH3)CH2C(CH3)O)(dmap)* + H*, in the dose and purge of Ni(dmap)2. Its barrier on the bare face is 0.63 eV. Made ten times faster both ways, it raises the growth a few cycles later from 0.0001 to 0.00099, the most of 12 tried that pile up no residue. Over the last 20 of 200 more cycles the mean growth is 0.00099 with that haste, and 0.0001 without."}}, "rev-vdW-DF2, if every adsorbate crowds every other": {"50 °C": "no growth of Ni", "75 to 100 °C": "no growth of Ni, with solid C favoured", "125 to 200 °C": "self-limited growth, with solid C favoured", "225 to 250 °C": "self-limited growth", "275 to 325 °C": "self-limited growth; the precursor by itself deposits more if its residues can form Ni3C (which is unstable to its elements at 300 °C, and so stands for an impure film)", "350 to 650 °C": "unlimited growth, with solid C favoured; the precursor by itself deposits more if its residues can form Ni3C (which is unstable to its elements at 300 °C, and so stands for an impure film)"}}, "one_simulated_cycle": {"about": "Cycle 3 of rev-vdW-DF2's simulation at 275 °C, on each nm². Only the largest amounts are given.", "doses": [{"dose": "Ni(dmap)2", "gases_given_off_less_taken_up": {"CH3N(CH3)CH2C(CH3)O(g)": 22, "H2(g)": 22, "Ni(dmap)2(g)": -12, "HCN(g)": 2.2, "CO2(g)": 0.43, "CO(g)": 0.38, "H2O(g)": 0.2}, "left_after_its_purge": {"CHC*": 2.0, "C2*": 1.9, "O*": 0.76}}, {"dose": "H2", "gases_given_off_less_taken_up": {"H2(g)": -13, "CH4(g)": 4.9, "C2H4(g)": 1.5, "H2O(g)": 0.76}, "left_after_its_purge": {}}]}, "simulated_window_up_to_400_°C": {"rev-vdW-DF2": "200 to 325 °C", "r²SCAN+rVV10": "200 to 400 °C", "optB88-vdW": "225 to 325 °C", "RPBE": "none", "agreement": "The functionals disagree on whether there is one.", "rev-vdW-DF2, if every adsorbate crowds every other": "225 to 250 °C", "what the precursor's own deposition leaves of each window if its carbon can also become graphite with no barrier": {"rev-vdW-DF2": "200 to 325 °C", "r²SCAN+rVV10": "none", "optB88-vdW": "225 to 325 °C"}, "caveat": "Within rev-vdW-DF2's window, a long dose of the precursor by itself favours solid C. It might go on decomposing on that solid, which the model can't show, so a real window may end far lower.", "solids_within_a_cycle": "At 275 °C rev-vdW-DF2 favours solid C after Ni(dmap)2, by 1.07 eV an atom. The model keeps such atoms on top, for another dose to remove, so a real film may be less pure, or that solid.", "self-limited growth, without the window's other conditions": {"rev-vdW-DF2": "75 and 125 to 325 °C", "r²SCAN+rVV10": "150 to 400 °C", "optB88-vdW": "100 to 325 °C", "RPBE": "none"}}}